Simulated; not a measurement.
{"property": "XPS core-level shifts at a defect", "host": "Hf₀.₅Zr₀.₅O₂ in hafnia's polar orthorhombic form, with Hf and Zr in alternate (001) planes", "formula": "HfZrO4", "space_group": "Pc", "defect": "C on a site of O next to La on a site of Zr", "symbol": "C_O–La_Zr(+1)", "charge": 1, "series": ["Core-level shifts of C in Hf₀.₅Zr₀.₅O₂ in hafnia's polar orthorhombic form, with Hf and Zr in alternate (001) planes", "Core-level shifts of the host's atoms around a guest on a site of O next to La on a site of Zr in Hf₀.₅Zr₀.₅O₂ in hafnia's polar orthorhombic form, with Hf and Zr in alternate (001) planes"], "method": "Every value is calculated by DFT, and not measured, in the plane-wave PAW program VASP 6.6.1. The cell has 144 sites, on a lattice from r²SCAN in our DFT code, with one mean-value k-point, a cutoff of 410 eV and the PAW files C, Hf_sv_GW, La, O and Zr_sv. The start is the lowest state of this charge in an earlier search of many sites, shapes and spins, in r²SCAN and HSE06. Its relaxation is in the meta-GGA r²SCAN, as a closed shell. That state's bonds, charges and core levels are used to choose at most three atoms, within 5.5 Å of the defect. On that structure, r²SCAN, the screened hybrid HSE06 and the GGA PBEsol give each one's binding energy as the difference of two total energies (ΔSCF), without and with a whole core hole. Its electron leaves the cell, the valence electrons relax, and the atoms and the other core electrons are held. The hole has no spin, and there is no spin–orbit coupling. Such an energy holds a constant of the PAW file, so only its shift is given, from a reference in the same supercell. Our own code aligns each cell with the perfect one by its far atoms' core levels, and takes out the potential of a charged defect's images, as Kumagai and Oba's point charges (Phys. Rev. B 89, 195205) in the crystal's calculated static permittivity. Bader charges are from critic2, with the smooth valence density summed in the whole density's basins, so they can differ from all-electron ones. The warm-ups start from neutral atoms' density, which in a charged cell draws a harmless warning from VASP's mixer (BRMIX).", "definitions": "A positive shift is to a higher binding energy. It's that between two peaks of one sample, with one Fermi level, in the limit of few defects. A defect that moves the Fermi level also moves all the peaks together, which isn't counted. A charged defect's own potential is counted, with no screening by free carriers or by a nearby defect of the other sign. The initial-state part is from the Kohn–Sham core level in the ground state, and the screening part is the rest, which is negative where the electrons screen the hole better than at the reference. The final state is the one that an SCF with a closed shell reached, and there are no satellites, widths or intensities. Few atoms lie beside a dilute defect, so a shift doesn't show that its peak could be seen. A small v is a vacancy.", "lab_check": "This method missed its lab check, whose mark was a mean miss of 25%. On 36 shifts of a host's atom with one or two known bonds changed, r²SCAN's mean miss was 0.63 eV, or 56% of the measured shifts' mean size (59% in HSE06 and 52% in PBEsol). Of the 34 that were measured at 0.3 eV or more, it gave 33 the right sign and 1 almost no shift, but it gave the smaller shift of Si–H in silicon the wrong sign. All are lines of O, C, Si, Ge or As, so no metal's line was checked, and none was measured at a lone defect in a bulk crystal. They are of the same bond at a surface, at an interface or in a film, where its strain, screening and charge differ. Our shift was too large in 13 of the 14 where our defect was charged (mostly O–H), and too small in 15 of the 22 where it was neutral. On 6 shifts between two forms of a guest, mostly in heavily doped or implanted samples, r²SCAN's mean miss was 2.55 eV (89%), with every sign right. Most of that miss is from two shifts in SiO₂ between forms of opposite charge, which it made about 2.5 times too large.", "known_error": "In our tests in r²SCAN, a cell about twice as large moved 35 shifts at 16 charged defects by a mean 0.02 eV (1.5% of their mean size) and at most 0.08, and 12 shifts at 6 neutral ones by a mean 0.04 eV (6%) and at most 0.15, at a deep defect in silicon. A cutoff of 600 eV with harder PAW files for the light elements moved 20 shifts by a mean 0.01 eV (0.7%). Like atoms' core levels in the perfect cells differ by up to 0.04 eV, and mostly by under 0.01, so a shift of under 0.1 eV means little. Searching 61 defects again, with three times the random moves, found a lower state at 7 of their 183 stable charges (4%).", "notes": ["La's own line isn't given, as charge that falls into its 4f shell splits that line.", "In our tests on a few gas molecules, this PAW file for Hf, with its frozen core, made Hf 4f shifts from the HfO₂ molecule's line about 0.3 eV (19%) larger than all-electron ΔSCF's in PySCF."], "lines": [{"line": "C 1s", "atom": "C1", "which": "the defect's own C", "neighbours_in_r²SCAN": "2 O at 1.50 to 1.52 Å, 2 Hf at 2.15 to 2.38 Å, 1 Zr at 2.47 Å and 1 La at 2.76 Å", "Bader_charge_in_r²SCAN_e": -0.14, "against": "the line of C_O(-2) in the same crystal", "shift_eV": {"r²SCAN": 5.67, "HSE06": 5.79, "PBEsol": 5.37}, "agreement_between_methods": "The three methods agree on the sign. They span 0.42 eV, or 7% of their mean size.", "parts_in_r²SCAN_eV": {"initial_state": 5.05, "screening": 0.62}, "alignment_and_images_included_in_r²SCAN_eV": 0.46, "reference_sites_in_r²SCAN": [{"neighbours": "2 Hf at 2.09 to 2.15 Å, 2 Zr at 2.10 to 2.13 Å and 3 O at 2.63 to 2.64 Å", "Bader_charge_e": -1.77}]}, {"line": "Hf 4f", "atom": "Hf8", "which": "the Hf whose bonds the defect changes most, or one of several such, which is on or near a site of its own, 2.4 Å from the nearest part of the defect", "neighbours_in_r²SCAN": "6 O at 2.04 to 2.18 Å and 1 C at 2.38 Å", "Bader_charge_in_r²SCAN_e": 2.56, "against": "the line of Hf in the perfect crystal", "shift_eV": {"r²SCAN": -0.35, "HSE06": -0.33, "PBEsol": -0.33}, "agreement_between_methods": "The three methods agree on the sign. They span 0.02 eV, or 6% of their mean size.", "parts_in_r²SCAN_eV": {"initial_state": -0.16, "screening": -0.19}, "alignment_and_images_included_in_r²SCAN_eV": 0.19, "reference_sites_in_r²SCAN": [{"neighbours": "7 O at 2.04 to 2.25 Å", "Bader_charge_e": 2.66}]}, {"line": "O 1s", "atom": "O4", "which": "the O whose bonds the defect changes most, or one of several such, which is on or near a site of its own, 1.5 Å from the nearest part of the defect", "neighbours_in_r²SCAN": "1 C at 1.52 Å, 2 Hf at 2.16 to 2.33 Å and 2 Zr at 2.32 to 2.80 Å", "Bader_charge_in_r²SCAN_e": -1.2, "against": "the line of O on the same kind of site in the perfect crystal", "shift_eV": {"r²SCAN": 1.58, "HSE06": 1.58, "PBEsol": 1.55}, "shift_from_the_mean_line_of_all_its_sites_eV": {"r²SCAN": 1.8, "HSE06": 1.82, "PBEsol": 1.78}, "agreement_between_methods": "The three methods agree on the sign. They span 0.03 eV, or 2% of their mean size.", "parts_in_r²SCAN_eV": {"initial_state": 1.69, "screening": -0.11}, "alignment_and_images_included_in_r²SCAN_eV": 0.19, "reference_sites_in_r²SCAN": [{"is_this_atom's": true, "share": 0.25, "neighbours": "2 Hf at 2.12 to 2.24 Å and 2 Zr at 2.15 to 2.26 Å", "Bader_charge_e": -1.34, "shift_from_the_mean_eV": 0.21}, {"share": 0.25, "neighbours": "2 Hf at 2.13 to 2.25 Å and 2 Zr at 2.13 to 2.26 Å", "Bader_charge_e": -1.34, "shift_from_the_mean_eV": 0.23}, {"share": 0.25, "neighbours": "2 Hf at 2.04 to 2.13 Å and 1 Zr at 2.17 Å", "Bader_charge_e": -1.32, "shift_from_the_mean_eV": -0.22}, {"share": 0.25, "neighbours": "2 Zr at 2.04 to 2.16 Å and 1 Hf at 2.13 Å", "Bader_charge_e": -1.32, "shift_from_the_mean_eV": -0.22}]}], "structure_in_r²SCAN": {"shape": "One C lies 0.98 Å from a 4-fold site of O, with 2 O at 1.50 to 1.52 Å, 2 Hf at 2.15 to 2.38 Å, 1 Zr at 2.47 Å and 1 La at 2.76 Å. One La lies on a 7-fold site of Zr, with 7 O at 2.28 to 2.78 Å and 1 C at 2.76 Å. Those two atoms are 2.76 Å apart. Of the host's other atoms, these have drawn together: Hf–O from 3.28 to 2.40 Å. The site of O that holds C is of kind 2 of 4, which has 2 Hf at 2.13 to 2.25 Å and 2 Zr at 2.13 to 2.26 Å in the perfect crystal.", "largest_force_eV_per_Å": 0.03, "triplet_above_the_closed_shell_at_this_structure_and_k_point_eV": 2.78, "nearest_and_most_shifted_atoms": {"columns": "atom, x, y and z (Å from the defect's middle), Bader charge (e), and initial-state shift (eV; C 1s, Hf 4f, O 1s and Zr 3d) from its own site in the perfect crystal, or for one of the defect's own atoms from its reference", "rows": ["C1 0.710 0.817 0.857 -0.14 +5.05", "La2 -0.710 -0.817 -0.857 +2.14 –", "O3 1.190 2.233 0.875 -1.23 +1.73", "O4 0.737 0.316 2.292 -1.20 +1.69", "Hf5 -1.014 1.746 1.739 +2.52 -0.40", "O6 0.071 -2.674 -1.925 -1.30 -0.33", "O7 -1.540 -1.887 1.064 -1.30 -0.14", "Hf8 2.291 -0.882 1.397 +2.56 -0.16", "O9 0.867 0.263 -2.366 -1.32 +0.12", "O10 -1.987 0.628 -2.368 -1.34 -0.25", "O11 -2.676 -1.886 -1.857 -1.30 -0.16", "O12 -2.295 0.589 0.377 -1.33 -0.07", "Zr13 1.935 1.553 -1.154 +2.61 +0.19", "O14 3.283 0.505 0.120 -1.34 +0.18", "O15 1.089 -2.340 0.609 -1.35 +0.41", "O16 -0.026 2.509 3.391 -1.32 +0.23", "Hf17 2.115 4.194 1.459 +2.66 +0.56", "O18 2.632 3.261 -1.850 -1.30 +0.36", "O19 -2.547 3.051 3.052 -1.36 +0.39"]}, "references": {"C_O(-2)": "One C lies on a 4-fold site of O, with 2 Hf at 2.09 to 2.15 Å, 2 Zr at 2.10 to 2.13 Å and 3 O at 2.63 to 2.64 Å. The site of O that holds C is of kind 1 of 4, which has 2 Hf at 2.12 to 2.24 Å and 2 Zr at 2.15 to 2.26 Å in the perfect crystal."}, "primitive_cell_Å": ["0.0000 5.0511 0.0000", "-0.0077 0.0000 5.0781", "5.2654 0.0000 -0.0080"], "supercell_matrix": [[-2, 1, -1], [1, -2, -1], [-1, -2, 1]], "nearest_image_Å": 12.5}, "run_times": ["r²SCAN relaxation in VASP, with core levels and a triplet's single point, 2 runs (144 atoms): 993 to 1,332 s each on 16 vCPUs (AMD EPYC).", "r²SCAN relaxation of the perfect cell in VASP, with core levels (144 atoms): 748 s on 16 vCPUs (AMD EPYC).", "r²SCAN single point in VASP, and its Bader charges in critic2, 3 runs (144 atoms): 216 to 341 s each on 16 vCPUs (AMD EPYC).", "r²SCAN single points without a core hole and with each, in VASP, from a semilocal warm-up, 4 runs (144 atoms): 438 to 1,080 s each on 16 vCPUs (AMD EPYC).", "HSE06 single point without a core hole, in VASP, from a semilocal warm-up, 3 runs (144 atoms): 1,276 to 1,608 s each on 16 vCPUs (AMD EPYC, Intel Xeon).", "HSE06 single point with a core hole, in VASP, from a semilocal warm-up, 9 runs (144 atoms): 953 to 2,181 s each on 16 vCPUs (AMD EPYC, Intel Xeon).", "PBEsol single points without a core hole and with each, in VASP, from a semilocal warm-up, 4 runs (144 atoms): 208 to 592 s each on 16 vCPUs (AMD EPYC).", "PBEsol single point without a core hole, in VASP, from a semilocal warm-up (144 atoms): 122 s on 16 vCPUs (AMD EPYC)."]}